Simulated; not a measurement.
{"material": "Hf₅Si₃ on ZnO(000-1)", "family": "contacts to zinc oxide and gallium oxide", "design": {"semiconductor": "ZnO", "face": "(000-1)", "contact": "Hf5Si3"}, "name": "Hf₅Si₃ on ZnO(000-1)", "semiconductor": "ZnO", "semiconductor_face": "(000-1)", "contact": "Hf5Si3", "contact_structure": "Mn₅Si₃ type", "contact_space_group": "P6_3/mcm", "spin": "none, so any magnetic order is left out", "terminating_element": null, "segregated_element": null, "method": "Periodic cells of alternating semiconductor and contact, each with two interfaces and its own orientation of the contact, which takes the strain. The learned potential PET-MAD chose each cell's endings and arrangement. Our DFT code then relaxed all but the semiconductor's middle in r²SCAN (PAW, 480 eV). A barrier joins r²SCAN's Fermi level to the bulk's HSE06 band edges through the electrostatic potential in that middle, with spin–orbit coupling in the valence edge. It is the named face's, and the interface energy is the mean of that face's and the opposite one's. The interface energy is against the bulk semiconductor and the strained contact, whose strain energy is the learned potential's, at the chemical potentials given, which are in the middle of any range that is left free, and against the pure element for any added atoms. That with no reservoir has each cell at the potentials that favour it least, of those that the two crystals allow. A relaxation has settled once its forces are under 0.12 eV/Å and the next step promises under 0.03 eV, or once they are under 0.35 eV/Å and two steps have gained under 0.03 eV.", "check_against_measurements": {"summary": "This method failed its comparison with measurements on such contacts. Against published electron barriers of 28 contacts on ZnO and β-Ga₂O₃, it was 0.57 eV off (root mean square), and 0.28 eV too low on average. The difference between two contacts was 0.75 eV off, which is worse than the 0.25 eV of predicting none, as it makes barriers vary with the metal far more than measured ones do. Compounds and interface energies are unchecked. That comparison came before the search was made to favour stoichiometric faces, and a rerun of most of its cases was still worse than predicting none. The calculated gaps of ZnO and β-Ga₂O₃ are only 2.50 and 4.19 eV, against a measured 3.35 (as quoted in Allen's thesis, University of Canterbury, 2008) and 4.88 (as quoted by Mock et al., Physical Review B 96, 245205, 2017), so hole barriers are probably too low. So these values are this method's, and aren't known to be a real contact's.", "properties": {}}, "notes": ["on this polar face the barrier is rough, as the potential's slope in the semiconductor's middle is followed in a straight line to the face", "every interface is clean and at 0 K; the search lets the outer 3 to 4 Å of each crystal mix, which for a reactive metal can take up most or all of the contact, as that may be only 11 Å thick", "the search is short and can miss the lowest arrangement, and the barriers have no image lowering or band bending", "the k-mesh is shifted to leave out the zone's centre, so states at a band's very edge aren't sampled; a negative barrier means that the Fermi level lies in the band, and its size is rough", "VASP supplied the band edges' small steps from the k-mesh to the true extrema, and the spin–orbit shift", "in choosing the cells, any more or less O than a stoichiometric face has was priced at whichever end of the semiconductor's range of chemical potentials favours it least", "the search could add or remove outer atoms, so the element that meets the contact needn't be the one that usually ends this face"], "caution": "Some of these results are doubtful; see the notes after them.", "electron_barrier_eV": 0.15, "hole_barrier_eV": 2.35, "hse06_band_gap_eV": 2.5, "interface_energy_J_per_m2": -3.34, "interface_energy_with_no_reservoir_J_per_m2": -1.15, "values_are": "means over the cells", "cells_without_a_result": 0, "barrier_standard_error_eV": 0.27, "barrier_standard_error_is": "from the 0.27 eV by which such a contact's cells usually scatter", "chemical_potentials_against_the_elements_eV": {"Zn": -1.64, "O": -1.64, "Hf": -0.63, "Si": -1.05}, "cells": [{"contact_face": "(11-20)", "contact_strains_percent": [2.3, -4.9], "area_angstrom2": 72.7, "formula": "Hf34O74Si17Zn64", "electron_barrier_eV": 0.15, "hole_barrier_eV": 2.35, "interface_energy_J_per_m2": -3.34, "rough_electron_barrier_at_the_opposite_face_eV": -0.54, "depth_of_the_deepest_atom_whose_bonding_differs_from_the_bulks_angstrom": 5.2, "k_mesh": [6, 2, 1], "largest_force_eV_per_angstrom": 0.111, "relaxation_settled": true, "thickest_mixed_layer_angstrom": 4.9, "contact_atoms": 51, "contact_atoms_over_3.6_angstrom_from_the_semiconductors": 18, "structure_from_the_learned_potential": {"lattice_angstrom": [[4.858, 2.805, 0.0], [-6.478, 11.219, 0.0], [-0.567, 0.734, 35.693]], "species": ["Hf", "Hf", "Si", "Si", "Hf", "Si", "Hf", "O", "Hf", "Hf", "O", "Hf", "O", "O", "O", "Hf", "Hf", "O", "O", "O", "O", "Hf", "Hf", "O", "O", "O", "O", "Zn", "O", "Zn", "O", "O", "O", "Zn", "Zn", "Zn", "Zn", "Zn", "Zn", "Zn", "Zn", "Zn", "Zn", "Zn", "Zn", "Zn", "Zn", "O", "O", "O", "O", "O", "O", "O", "O", "Zn", "Zn", "Zn", "Zn", "Zn", "Zn", "Zn", "Zn", "O", "O", "O", "O", "O", "O", "O", "O", "Zn", "Zn", "Zn", "Zn", "Zn", "Zn", "Zn", "Zn", "O", "O", "O", "O", "O", "O", "O", "O", "Zn", "Zn", "Zn", "Zn", "Zn", "Zn", "Zn", "Zn", "O", "O", "O", "O", "O", "O", "O", "O", "Zn", "Zn", "Zn", "Zn", "Zn", "Zn", "Zn", "Zn", "O", "O", "O", "O", "O", "O", "O", "O", "Zn", "Zn", "Zn", "Zn", "Zn", "Zn", "Zn", "Zn", "O", "O", "O", "O", "O", "O", "O", "O", "Zn", "Zn", "Zn", "Zn", "Zn", "Zn", "Zn", "O", "O", "O", "Hf", "O", "O", "Zn", "Hf", "Hf", "Hf", "O", "Si", "Si", "Hf", "O", "Si", "Si", "Hf", "Hf", "Si", "Hf", "Hf", "Hf", "Hf", "O", "O", "Si", "Hf", "Hf", "Si", "Si", "Hf", "Hf", "Si", "Si", "Hf", "Hf", "Si", "Hf", "Hf", "Hf", "Hf", "Si", "Hf", "Hf", "Si", "Si"], "cartesian_positions_angstrom": [[-0.147, 3.477, -14.332], [-1.081, 10.5, -14.111], [-1.407, 5.769, -13.95], [1.067, 1.167, -14.082], [3.107, 3.558, -13.475], [-3.515, 9.11, -13.07], [1.438, 6.177, -13.075], [-1.348, 2.698, -12.608], [-3.472, 6.357, -12.268], [-5.844, 10.368, -12.408], [1.206, 3.992, -12.337], [-1.143, 7.955, -11.949], [3.442, 2.201, -11.847], [-0.072, 6.265, -11.402], [2.104, 7.416, -11.391], [-0.808, 4.431, -11.43], [-2.922, 11.16, -11.285], [1.534, 0.433, -11.037], [-0.17, 9.26, -10.693], [-2.567, 7.352, -10.588], [-1.249, 12.008, -10.527], [1.607, 2.395, -10.864], [-4.324, 8.333, -10.108], [0.034, 3.338, -9.943], [-3.114, 9.952, -9.741], [2.612, 2.235, -9.21], [0.082, 11.141, -8.088], [0.092, 3.431, -7.894], [-3.087, 5.529, -7.557], [3.04, 3.576, -7.814], [-6.414, 11.256, -7.508], [-1.619, 8.403, -7.481], [3.086, 5.513, -7.546], [-2.912, 9.893, -7.792], [-4.861, 12.471, -7.7], [1.324, 6.369, -7.763], [0.086, 9.18, -7.857], [-1.321, 6.419, -7.804], [-1.747, 12.166, -7.864], [0.025, 11.252, -5.356], [-3.244, 11.292, -5.718], [1.666, 8.376, -5.487], [-1.621, 8.409, -5.454], [3.228, 5.586, -5.487], [-0.011, 5.559, -5.649], [0.005, 0.035, -5.453], [1.556, 2.834, -5.722], [-1.614, 12.154, -4.951], [1.649, 0.959, -4.925], [0.038, 9.363, -4.994], [-3.225, 9.41, -4.948], [1.584, 6.517, -4.94], [-1.595, 6.535, -4.93], [3.184, 3.709, -4.944], [-0.028, 3.746, -4.913], [-1.619, 12.154, -2.929], [1.619, 0.935, -2.929], [0.0, 9.35, -2.929], [-3.239, 9.35, -2.929], [1.619, 6.545, -2.929], [-1.619, 6.545, -2.929], [3.239, 3.74, -2.929], [0.0, 3.74, -2.929], [0.0, 11.219, -2.296], [-3.239, 11.219, -2.296], [1.619, 8.415, -2.296], [-1.619, 8.415, -2.296], [3.239, 5.61, -2.296], [0.0, 5.61, -2.296], [0.0, 0.0, -2.296], [1.619, 2.805, -2.296], [0.0, 11.219, -0.316], [-3.239, 11.219, -0.316], [1.619, 8.415, -0.316], [-1.619, 8.415, -0.316], [3.239, 5.61, -0.316], [0.0, 5.61, -0.316], [0.0, 0.0, -0.316], [1.619, 2.805, -0.316], [-1.619, 12.154, 0.316], [1.619, 0.935, 0.316], [0.0, 9.35, 0.316], [-3.239, 9.35, 0.316], [1.619, 6.545, 0.316], [-1.619, 6.545, 0.316], [3.239, 3.74, 0.316], [0.0, 3.74, 0.316], [-1.619, 12.154, 2.296], [1.619, 0.935, 2.296], [0.0, 9.35, 2.296], [-3.239, 9.35, 2.296], [1.619, 6.545, 2.296], [-1.619, 6.545, 2.296], [3.239, 3.74, 2.296], [0.0, 3.74, 2.296], [0.0, 11.219, 2.929], [-3.239, 11.219, 2.929], [1.619, 8.415, 2.929], [-1.619, 8.415, 2.929], [3.239, 5.61, 2.929], [0.0, 5.61, 2.929], [0.0, 0.0, 2.929], [1.619, 2.805, 2.929], [-0.001, 11.223, 4.893], [-3.262, 11.236, 4.909], [1.619, 8.414, 4.877], [-1.623, 8.409, 4.905], [3.255, 5.598, 4.915], [0.0, 5.573, 4.902], [0.01, 0.018, 4.914], [1.606, 2.786, 4.891], [-1.623, 12.161, 5.511], [1.614, 0.952, 5.625], [0.008, 9.35, 5.513], [-3.242, 9.36, 5.52], [1.617, 6.544, 5.49], [-1.616, 6.526, 5.516], [3.214, 3.718, 5.547], [0.016, 3.718, 5.599], [1.621, 6.591, 7.431], [-1.597, 12.167, 7.461], [0.042, 9.344, 7.463], [3.157, 3.682, 7.496], [-1.634, 6.499, 7.474], [-3.24, 9.359, 7.486], [0.028, 3.684, 7.586], [1.604, 0.962, 7.621], [3.21, 5.588, 8.005], [-1.604, 8.382, 8.011], [4.822, 2.82, 8.091], [0.016, 5.6, 8.092], [-4.845, 8.427, 8.102], [-3.236, 11.216, 8.142], [-3.234, 5.604, 8.21], [1.596, 2.799, 8.52], [2.814, 5.302, 9.92], [-1.468, 8.567, 9.953], [0.355, 5.814, 9.975], [-0.271, 10.724, 10.001], [-2.779, 11.553, 10.021], [4.399, 2.739, 10.058], [-3.056, 5.509, 10.224], [-3.182, 7.582, 10.614], [-0.386, 3.359, 10.624], [1.307, 0.844, 10.675], [1.584, 2.863, 10.753], [-5.167, 9.147, 11.832], [-2.946, 10.486, 11.829], [-0.432, 7.006, 11.84], [-3.22, 8.452, 12.439], [-0.9, 4.133, 12.411], [-4.867, 11.163, 12.472], [1.14, 4.137, 12.443], [3.508, 2.226, 13.021], [-0.24, 8.975, 13.179], [-1.605, 11.214, 13.365], [2.282, 6.2, 13.247], [-1.908, 6.458, 13.909], [0.304, 1.965, 13.888], [2.279, 4.296, 14.18], [0.994, 7.047, 14.636], [-4.039, 9.827, 14.71], [-4.112, 7.255, 15.452], [-1.541, 13.798, 15.392], [-3.986, 12.428, 15.373], [-1.705, 8.669, 15.494], [0.551, 5.026, 15.494], [-2.022, 3.61, 15.766], [-1.615, 11.236, 16.27], [-0.042, 2.937, 16.357], [-1.518, 5.638, 16.443], [0.349, 7.974, 17.135], [2.879, 3.387, 16.955], [-4.048, 9.842, 17.382], [1.638, 5.685, 17.437], [-2.775, 7.627, 17.882], [1.147, 0.849, 17.763], [-2.416, 12.626, 18.367], [-0.833, 9.943, 18.565], [-0.764, 4.286, 18.613], [1.524, 3.05, 19.348], [-3.09, 5.437, 19.489], [-0.946, 1.692, 19.275], [-0.664, 6.859, 19.426], [1.603, 5.646, 20.198], [-3.206, 8.48, 20.449], [-4.791, 11.145, 20.276], [3.681, 2.237, 20.833], [-0.385, 8.96, 21.164]]}, "structure_relaxed_in_r2scan": {"lattice_angstrom": [[4.858, 2.805, 0.0], [-6.478, 11.219, 0.0], [-0.505, 0.616, 35.537]], "species": ["Hf", "Hf", "Si", "Si", "Hf", "Si", "Hf", "O", "Hf", "Hf", "O", "Hf", "O", "O", "O", "Hf", "Hf", "O", "O", "O", "O", "Hf", "Hf", "O", "O", "O", "O", "Zn", "O", "Zn", "O", "O", "O", "Zn", "Zn", "Zn", "Zn", "Zn", "Zn", "Zn", "Zn", "Zn", "Zn", "Zn", "Zn", "Zn", "Zn", "O", "O", "O", "O", "O", "O", "O", "O", "Zn", "Zn", "Zn", "Zn", "Zn", "Zn", "Zn", "Zn", "O", "O", "O", "O", "O", "O", "O", "O", "Zn", "Zn", "Zn", "Zn", "Zn", "Zn", "Zn", "Zn", "O", "O", "O", "O", "O", "O", "O", "O", "Zn", "Zn", "Zn", "Zn", "Zn", "Zn", "Zn", "Zn", "O", "O", "O", "O", "O", "O", "O", "O", "Zn", "Zn", "Zn", "Zn", "Zn", "Zn", "Zn", "Zn", "O", "O", "O", "O", "O", "O", "O", "O", "Zn", "Zn", "Zn", "Zn", "Zn", "Zn", "Zn", "Zn", "O", "O", "O", "O", "O", "O", "O", "O", "Zn", "Zn", "Zn", "Zn", "Zn", "Zn", "Zn", "O", "O", "O", "Hf", "O", "O", "Zn", "Hf", "Hf", "Hf", "O", "Si", "Si", "Hf", "O", "Si", "Si", "Hf", "Hf", "Si", "Hf", "Hf", "Hf", "Hf", "O", "O", "Si", "Hf", "Hf", "Si", "Si", "Hf", "Hf", "Si", "Si", "Hf", "Hf", "Si", "Hf", "Hf", "Hf", "Hf", "Si", "Hf", "Hf", "Si", "Si"], "cartesian_positions_angstrom": [[-0.298, 3.608, -14.125], [-1.183, 10.612, -13.9], [-1.551, 5.947, -13.785], [0.904, 1.272, -13.87], [3.049, 3.722, -13.235], [-3.611, 9.221, -12.927], [1.252, 6.291, -12.81], [-1.537, 2.882, -12.456], [-3.698, 6.546, -12.023], [-5.945, 10.456, -12.196], [1.051, 4.137, -12.155], [-1.324, 8.092, -11.846], [3.319, 2.269, -11.692], [-0.198, 6.401, -11.232], [1.946, 7.588, -11.296], [-0.965, 4.59, -11.139], [-3.013, 11.268, -11.136], [1.458, 0.484, -10.814], [-0.327, 9.303, -10.272], [-2.747, 7.419, -10.252], [-1.374, 12.09, -10.208], [1.431, 2.463, -10.807], [-4.474, 8.437, -9.648], [-0.15, 3.262, -9.845], [-3.221, 10.01, -9.626], [2.458, 2.478, -9.166], [-0.006, 11.44, -7.704], [-0.587, 4.387, -8.162], [-3.603, 5.303, -7.629], [3.057, 3.705, -7.732], [-6.417, 11.409, -7.477], [-1.961, 8.28, -7.522], [3.157, 5.649, -7.459], [-2.891, 10.015, -7.688], [-5.079, 12.843, -7.668], [1.239, 6.103, -7.577], [-0.399, 8.427, -8.545], [-2.152, 6.126, -8.801], [-1.875, 12.329, -7.882], [0.046, 11.21, -5.643], [-3.157, 11.263, -5.598], [1.561, 8.418, -5.638], [-1.618, 8.337, -5.574], [3.27, 5.64, -5.452], [-0.025, 5.522, -5.582], [0.086, 0.05, -5.443], [1.683, 2.834, -5.628], [-1.536, 12.175, -4.922], [1.732, 0.928, -4.866], [-0.03, 9.362, -4.963], [-3.225, 9.349, -4.934], [1.591, 6.554, -4.918], [-1.642, 6.459, -4.947], [3.288, 3.76, -4.88], [0.056, 3.705, -4.868], [-1.619, 12.154, -2.929], [1.619, 0.935, -2.929], [0.0, 9.35, -2.929], [-3.239, 9.35, -2.929], [1.619, 6.545, -2.929], [-1.619, 6.545, -2.929], [3.239, 3.74, -2.929], [0.0, 3.74, -2.929], [0.0, 11.219, -2.296], [-3.239, 11.219, -2.296], [1.619, 8.415, -2.296], [-1.619, 8.415, -2.296], [3.239, 5.61, -2.296], [0.0, 5.61, -2.296], [0.0, 0.0, -2.296], [1.619, 2.805, -2.296], [0.0, 11.219, -0.316], [-3.239, 11.219, -0.316], [1.619, 8.415, -0.316], [-1.619, 8.415, -0.316], [3.239, 5.61, -0.316], [0.0, 5.61, -0.316], [0.0, 0.0, -0.316], [1.619, 2.805, -0.316], [-1.619, 12.154, 0.316], [1.619, 0.935, 0.316], [0.0, 9.35, 0.316], [-3.239, 9.35, 0.316], [1.619, 6.545, 0.316], [-1.619, 6.545, 0.316], [3.239, 3.74, 0.316], [0.0, 3.74, 0.316], [-1.619, 12.154, 2.296], [1.619, 0.935, 2.296], [0.0, 9.35, 2.296], [-3.239, 9.35, 2.296], [1.619, 6.545, 2.296], [-1.619, 6.545, 2.296], [3.239, 3.74, 2.296], [0.0, 3.74, 2.296], [0.0, 11.219, 2.929], [-3.239, 11.219, 2.929], [1.619, 8.415, 2.929], [-1.619, 8.415, 2.929], [3.239, 5.61, 2.929], [0.0, 5.61, 2.929], [0.0, 0.0, 2.929], [1.619, 2.805, 2.929], [0.014, 11.228, 4.906], [-3.251, 11.243, 4.914], [1.635, 8.426, 4.883], [-1.604, 8.418, 4.913], [3.27, 5.606, 4.928], [0.019, 5.58, 4.909], [0.02, 0.025, 4.928], [1.617, 2.792, 4.896], [-1.612, 12.165, 5.501], [1.627, 0.96, 5.607], [0.026, 9.352, 5.516], [-3.224, 9.366, 5.507], [1.632, 6.555, 5.48], [-1.598, 6.532, 5.506], [3.222, 3.726, 5.533], [0.031, 3.728, 5.589], [1.648, 6.605, 7.434], [-1.597, 12.173, 7.468], [0.072, 9.344, 7.484], [3.148, 3.692, 7.502], [-1.6, 6.503, 7.476], [-3.217, 9.377, 7.489], [0.054, 3.696, 7.6], [1.621, 0.993, 7.629], [3.232, 5.598, 7.98], [-1.585, 8.384, 8.001], [4.836, 2.84, 8.046], [0.052, 5.612, 8.082], [-4.827, 8.436, 8.057], [-3.235, 11.23, 8.136], [-3.193, 5.613, 8.206], [1.61, 2.813, 8.49], [2.883, 5.283, 9.903], [-1.545, 8.59, 9.944], [0.396, 5.834, 9.982], [-0.299, 10.729, 9.965], [-2.73, 11.558, 10.038], [4.42, 2.772, 9.987], [-2.834, 5.479, 10.223], [-3.266, 7.605, 10.583], [-0.332, 3.352, 10.576], [1.331, 0.876, 10.669], [1.612, 2.916, 10.81], [-5.202, 9.129, 11.947], [-3.03, 10.509, 11.898], [-0.556, 6.98, 11.786], [-3.246, 8.466, 12.403], [-1.0, 4.153, 12.316], [-4.953, 11.165, 12.434], [1.027, 4.122, 12.563], [3.48, 2.307, 13.092], [-0.477, 8.844, 13.238], [-1.667, 11.224, 13.415], [2.206, 6.255, 13.225], [-1.893, 6.543, 13.87], [0.243, 1.909, 13.848], [2.26, 4.395, 14.22], [0.912, 7.037, 14.644], [-4.087, 9.818, 14.794], [-4.18, 7.225, 15.388], [-1.578, 13.782, 15.436], [-4.036, 12.426, 15.392], [-1.773, 8.63, 15.606], [0.504, 5.014, 15.517], [-2.092, 3.514, 15.724], [-1.669, 11.224, 16.331], [-0.079, 2.938, 16.336], [-1.6, 5.587, 16.394], [0.387, 8.009, 17.145], [2.852, 3.352, 17.017], [-4.122, 9.828, 17.476], [1.585, 5.652, 17.44], [-2.944, 7.529, 17.885], [1.093, 0.869, 17.796], [-2.433, 12.627, 18.455], [-0.92, 9.884, 18.603], [-0.789, 4.3, 18.61], [1.48, 3.03, 19.432], [-3.135, 5.379, 19.536], [-1.022, 1.734, 19.342], [-0.753, 6.871, 19.398], [1.479, 5.613, 20.217], [-3.343, 8.464, 20.429], [-4.806, 11.23, 20.346], [3.676, 2.282, 20.901], [-0.484, 8.934, 21.203]]}}], "notes_on_the_results": {"notes": ["in cell 1 one or more of the contact's atoms have at least four O neighbours, as in their oxide, which the mixed layer's thickness can miss; the barrier is that of this reacted interface", "in cell 1 the two interfaces together hold much more O than the semiconductor's formula gives, as the search could add and remove atoms; a real contact with less O to draw on could have another barrier", "at electron barriers under 0.37 eV the Fermi level is inside r²SCAN's own conduction band, whose electrons may hold the barrier up", "in its cell the two crystals have mixed, so the interface isn't abrupt: the barrier there is that of the mixed layer found, and not of the contact's own crystal and face, and the interface energy includes the heat of that reaction, as far as this thin cell and short search let it go", "the search could add or remove atoms at the chemical potentials given, as if from a reservoir, and the interface energy includes what that gained; had the two crystals been their only source, with pure elements left over, the same cells would give −1.15 J/m², or less if those elements reacted in turn"]}, "run_times": ["structure search with the learned potential PET-MAD (189 atoms): 989 s on 16 vCPUs (AMD EPYC).", "r²SCAN relaxation in our DFT code (189 atoms): 820 s on 16 vCPUs (AMD EPYC).", "r²SCAN single point in our DFT code (189 atoms): 1,408 s on 16 vCPUs (AMD EPYC)."]}